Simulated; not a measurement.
{"reaction": "InF2(OH) → InF(OH) + F", "what": "Loss of F from difluoro(hydroxo)indium as a radical, in the gas", "ligands": {"OH": "hydroxo"}, "about": "Each species is calculated as one uncharged molecule in vacuum, in its lowest form found, whatever its form in a real solid, liquid or vapour. Molecules are chosen to fill series, and some have never been made.", "series": ["Loss of F from MF2(OH) as a radical, in the gas", "Loss of X from In(OH)X2 as a radical, in the gas", "Loss of F from InF2Z as a radical, in the gas", "Loss of F from InFₙ(OH)₃₋ₙ as a radical, in the gas"], "method": {"program": "The DFT code, in Gaussian basis sets, with all electrons and scalar relativity (X2C).", "structures": "Shapes, conformers and spins were searched with the learned potential OrbMol-v2. The lowest few of each spin were then relaxed in PBE0-D3(BJ), which also gave the harmonic vibrations. That used x2c-TZVPPall on C and H, and the energies' basis on other atoms.", "energies": "Single points on those structures, each with a search for lower electronic states, in x2c-TZVPPall (quadruple zeta from K on) with added diffuse functions, and with no counterpoise correction. Open shells are unrestricted, and so is a singlet where that lowers it. Each species has the spin that is lowest in ωB97M-V, which is the main method. ωB97M(2) is a double hybrid.", "CCSD(T)": "On restricted Hartree–Fock orbitals, in x2c-TZVPPall, plus MP2's change on going to x2c-QZVPPall with added diffuse functions. Hf to Hg instead have cc-pwCVTZ-PP and cc-pwCVQZ-PP, with core potentials. The valence is correlated, with any shells just under it, and the rest is frozen. It isn't extrapolated to a complete basis.", "thermal_terms": "An ideal gas at 1 bar, of rigid rotors with PBE0-D3(BJ)'s unscaled harmonic vibrations. The entropy of modes under about 100 cm⁻¹ is damped by Grimme's formula. Only one conformer counts, so entropies and free energies of floppy molecules are rough. All the methods share these terms, and the spin–orbit shift.", "charges_and_bond_orders": "Intrinsic charges and spin populations come from the DFT code's own form of intrinsic atomic orbitals, and bond orders are Wiberg–Mayer indices in similar orbitals.", "spin_orbit_coupling": "Its shift is that of self-consistent two-component PBE0, in a triple-zeta basis with spin–orbit core potentials on heavy atoms. A light degenerate radical has its first-order lowering instead, and a free F, Cl or Br atom has its hydride's shift plus that lowering (an atom's from the DFT code's built-in PBE atom)."}, "check_against_measurements": "This reaction counts as unchecked, as the check had too few cases like it. On 36 measured main-group bond enthalpies (nearly all to H, halogens or alkyls, and none of them to Ga or In), ωB97M-V is off by a mean of 10 kJ/mol (3.1%), and passes the marks that were set beforehand.", "check_of_the_search": "Of 139 random reactions that were searched again, with 2.5 times the effort and other random starts, 0 of 263 species and 2 of 32 saddles came out over 4 kJ/mol lower. The largest fall in a barrier was 41 kJ/mol (13%). The reaction enthalpies moved by a mean of 0.1 kJ/mol (0.04%). That leaves out 1 whose repeat hadn't ended.", "products_less_reactants": {"enthalpy_at_298_K_kJ_per_mol": {"ωB97M-V": 436.0, "PBE0-D3(BJ)": 418.8, "r²SCAN-D4": 426.3, "ωB97M(2)": 435.1, "CCSD(T)": 435.0}, "agreement": "The 5 values agree on its sign. They span 17 kJ/mol, or 4% of ωB97M-V's.", "its_parts_kJ_per_mol": {"ωB97M-V electronic energy": 441.6, "spin–orbit shift": -1.7, "PBE0-D3(BJ) zero-point energy": -6.8, "heating to 298 K": 2.9}, "PBE0-D3(BJ)_entropy_at_298_K_J_per_mol_K": 132, "ωB97M-V_Gibbs_energy_at_1_bar_kJ_per_mol": {"298 K": 397, "500 K": 369, "700 K": 342}, "D3(BJ)_dispersion's_part_of_PBE0's_value_kJ_per_mol": 1.1}, "the_broken_bond_in_PBE0-D3(BJ)": {"ligand": "F", "distances_Å": {"In–F": 1.935}, "bond_order": 0.64, "relaxed_force_constant_N_per_m": 347, "ligand's_intrinsic_charge_e": -0.6, "ligand's_Bader_charge_e": -0.71, "electronic_energy_to_part_the_unrelaxed_fragments_kJ_per_mol": 429, "their_relaxation_afterwards_kJ_per_mol": {"the rest": -6, "the ligand": 0}}, "ceilings_on_the_rate": {"method": "A rough ceiling, as no path was searched: the equilibrium constant, times the rate at which the two products would rejoin if every collision of hard spheres 5 Å across did so, and at most kT/h. A barrier to rejoining, a change of spin or the need to line up makes the real rate lower, perhaps by powers of ten. It's the forward rate alone, in the high-pressure limit, so a small molecule at a reactor's pressure can be far slower, and a surface far faster. The rates aren't checked against measurements, and an error of 10 kJ/mol changes one 8-fold at 300 °C. The methods share their entropies, whose error can be tenfold too, and isn't in the spread.", "200 °C": {"log10_of_the_rate_per_s": {"ωB97M-V": -31.2, "PBE0-D3(BJ)": -29.3, "r²SCAN-D4": -30.1, "ωB97M(2)": -31.1, "CCSD(T)": -31.1}, "spread_across_methods_in_powers_of_ten": 1.9, "in_ωB97M-V": {"set_by": "the products' parting", "ΔH_kJ_per_mol": 436, "log10_of_the_prefactor_of_exp(−ΔH/RT)_per_s": 17.0}}, "300 °C": {"log10_of_the_rate_per_s": {"ωB97M-V": -22.8, "PBE0-D3(BJ)": -21.2, "r²SCAN-D4": -21.9, "ωB97M(2)": -22.7, "CCSD(T)": -22.7}, "spread_across_methods_in_powers_of_ten": 1.6, "in_ωB97M-V": {"set_by": "the products' parting", "ΔH_kJ_per_mol": 436, "log10_of_the_prefactor_of_exp(−ΔH/RT)_per_s": 17.0}}, "400 °C": {"log10_of_the_rate_per_s": {"ωB97M-V": -16.9, "PBE0-D3(BJ)": -15.6, "r²SCAN-D4": -16.1, "ωB97M(2)": -16.8, "CCSD(T)": -16.8}, "spread_across_methods_in_powers_of_ten": 1.3, "in_ωB97M-V": {"set_by": "the products' parting", "ΔH_kJ_per_mol": 436, "log10_of_the_prefactor_of_exp(−ΔH/RT)_per_s": 17.0}}}, "species": [{"species": "InF2(OH)", "name": "difluoro(hydroxo)indium", "formula": "HF2InO", "spin": "singlet", "starts_relaxed": {"by the learned potential": 24, "by DFT, until clearly higher": 3}, "in_PBE0-D3(BJ)": {"bonds_to_the_centre": [{"ligand": "F", "count": 1, "distances_Å": {"In–F": 1.923}, "bond_order": 0.67, "relaxed_force_constant_N_per_m": 366, "ligand's_intrinsic_charge_e": -0.59}, {"ligand": "F", "count": 1, "distances_Å": {"In–F": 1.935}, "bond_order": 0.64, "relaxed_force_constant_N_per_m": 347, "ligand's_intrinsic_charge_e": -0.6}, {"ligand": "OH", "count": 1, "distances_Å": {"In–O": 1.956}, "bond_order": 0.86, "relaxed_force_constant_N_per_m": 333, "ligand's_intrinsic_charge_e": -0.44}], "angles_degrees": {"F–In–F": [115], "F–In–O": [122, 123]}, "centre's_charge_e": {"intrinsic": 1.62, "Bader": 1.99}, "dipole_moment_D": 2.15, "highest_filled_level_eV": -9.7, "orbital_gap_eV": 6.8, "zero_point_energy_kJ_per_mol": 43.6, "entropy_at_298_K_J_per_mol_K": 330, "strongest_harmonic_infrared_bands_[cm⁻¹,km/mol]": [[295, 82], [616, 95], [643, 100], [867, 63], [3888, 82]], "atoms_Å": "In 0.000 0.000 0.000; F 0.700 -1.721 -0.497; F 0.937 1.524 -0.737; O -1.553 0.211 1.170; H -1.768 1.135 1.316"}}, {"species": "InF(OH)", "name": "fluoro(hydroxo)indium", "formula": "HFInO", "spin": "doublet", "⟨S²⟩_in_ωB97M-V": 0.757, "starts_relaxed": {"by the learned potential": 24, "by DFT, until clearly higher": 4}, "in_PBE0-D3(BJ)": {"bonds_to_the_centre": [{"ligand": "F", "count": 1, "distances_Å": {"In–F": 1.96}, "bond_order": 0.67, "relaxed_force_constant_N_per_m": 302, "ligand's_intrinsic_charge_e": -0.6}, {"ligand": "OH", "count": 1, "distances_Å": {"In–O": 2.005}, "bond_order": 0.89, "relaxed_force_constant_N_per_m": 246, "ligand's_intrinsic_charge_e": -0.43}], "angles_degrees": {"F–In–O": [114]}, "centre's_charge_e": {"intrinsic": 1.03, "Bader": 1.29}, "centre's_intrinsic_spin_population": 0.68, "dipole_moment_D": 3.98, "highest_filled_level_eV": -7.04, "orbital_gap_eV": 2.94, "zero_point_energy_kJ_per_mol": 36.8, "entropy_at_298_K_J_per_mol_K": 304, "strongest_harmonic_infrared_bands_[cm⁻¹,km/mol]": [[262, 68], [537, 32], [565, 114], [779, 76], [3885, 73]], "atoms_Å": "In 0.000 0.000 0.000; F 1.507 -1.226 0.260; O 0.526 1.906 -0.330; H -0.227 2.489 -0.454"}}, {"species": "F", "name": "fluorine atom", "formula": "F", "smiles": "[F]", "spin": "doublet", "⟨S²⟩_in_ωB97M-V": 0.752}], "run_times": ["search over shapes, conformers and spins, with the learned potential OrbMol-v2, 2 runs (4 to 5 atoms): 19 to 24 s each on 4 vCPUs (AMD EPYC).", "PBE0-D3(BJ) relaxations and vibrations, in the DFT code, 3 runs (1 to 5 atoms): 4 to 287 s each on 4 vCPUs (AMD EPYC).", "single points in four functionals, with PBE0's charges and bond orders, in the DFT code, 3 runs (1 to 5 atoms): 3 to 57 s each on 4 vCPUs (AMD EPYC).", "PBE0 single points without and with spin–orbit coupling, in the DFT code, 3 runs (2 to 5 atoms): 3 to 19 s each on 4 vCPUs (AMD EPYC).", "CCSD(T) in a triple-zeta basis, and MP2 in a quadruple-zeta one, in the DFT code, 2 runs (4 to 5 atoms): 16 to 25 s each on 8 vCPUs (AMD EPYC).", "CCSD(T) in a triple-zeta basis, and MP2 in a quadruple-zeta one, in the DFT code (1 atoms): 4 s on 4 vCPUs (AMD EPYC).", "PBE0-D3(BJ) single points of the two unrelaxed fragments, in the DFT code (4 atoms): 7 s on 4 vCPUs (AMD EPYC)."]}